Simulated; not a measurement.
{"formula": "Mo4N3", "space_group": "Imm2", "property": "plasma frequency and Fermi velocity", "method": {"name": "r²SCAN", "program": "The DFT code and BoltzTraP2 26.3.1", "known_error": "In our tests on 28 metals, its plasma frequencies missed the measured ones by 13% in the median and were mostly too high, most of all in the magnets Fe and FeSn, at 1.7 and 2.6 times the measured."}, "notes": ["BoltzTraP2 interpolated the bands from 463 irreducible k-points. The sums over the Fermi surface are at 300 K, without spin–orbit coupling. The plasma frequency is Drude's, unscreened. All electrons are taken to have one mean free path λ, which isn't calculated. Correlations that make electrons heavier are left out."], "structure": {"cell": {"a": 2.855, "b": 7.098, "c": 7.493}, "sites": [["Mo", "2a", 0, 0, 0], ["Mo", "2a", 0, 0, 0.3491], ["Mo", "4d", 0, 0.2039, 0.672], ["N", "2b", 0, 0.5, 0.0621], ["N", "4d", 0, 0.2999, 0.3863]], "relaxed_in": "r²SCAN", "starting_structure": "a calculated one from the Open Quantum Materials Database"}, "values": {"plasma_frequency_eV": 4.24, "rms_fermi_velocity_1e5_m_per_s": 4.32, "resistivity_times_mean_free_path_1e-16_ohm_m2": 12.5, "lowest_plasma_frequency_eV": 3.1, "highest_plasma_frequency_eV": 4.72, "resistivity_times_mean_free_path_along_best_axis_1e-16_ohm_m2": 10.0, "resistivity_times_mean_free_path_along_worst_axis_1e-16_ohm_m2": 22.0}, "ground_state": {"method": "r²SCAN", "program": "dft", "energy_above_hull_meV_per_atom": 4, "magnetic_order": "none"}, "notes_on_the_results": {"notes": ["The plasma frequency is 4.72 eV along b, 4.69 along a and 3.10 along c, with a root mean square of 4.24.", "The resistivity times λ is 10.0 × 10⁻¹⁶ Ω m² along a, 10.6 along b and 22.0 along c, with a harmonic mean of 12.5."]}, "run_times": {"this_property": ["r²SCAN single point with band energies, 2 runs (7 atoms, 640 k-points): 16 s (bands at 176 k-points) and 21 s (bands at 320 k-points) on 4 vCPUs (AMD EPYC).", "r²SCAN single point with band energies (7 atoms, 640 k-points, bands at 463 k-points): 9 s on 16 vCPUs (AMD EPYC).", "BoltzTraP2, band interpolation and Boltzmann transport, 2 runs (7 atoms, 5 bands): 5 s (176 irreducible k-points) and 5 s (463 irreducible k-points) on 4 vCPUs (Intel Xeon).", "Together these used 5.5 vCPU-minutes."]}}